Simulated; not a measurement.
{"material": "amorphous Zn₅₀Ga₂₇Si₁₇Ge₆ oxide", "nominal_atomic_percent": {"Ga": 11.42, "Ge": 2.54, "O": 57.72, "Si": 7.19, "Zn": 21.14}, "how_its_cells_were_made": "The learned potential PET-MAD-S 1.6 cooled 6 melts of about 98 atoms (starting temperature 2800 to 3300 K) at 61 to 73 K/ps, with its pressure corrected to DFT's, to 45% of their starting temperature, and then to 300 K in a few ps. VASP, in r²SCAN+rVV10 without spin, then relaxed each glass's atoms and volume at 0 K. Springs kept the hot anions from pairing. So fast a quench leaves more disorder than a real glass has, and the composition may really crystallise or unmix.", "cell": "Number 3 of 6. One cell's values scatter about the glass's.", "atoms_in_the_cell": {"Ga": 12, "Ge": 2, "O": 57, "Si": 7, "Zn": 21}, "structure": {"method": "A learned potential's quench, last relaxed in r²SCAN+rVV10 by our DFT code.", "cubic_cell_side_angstrom": 10.554, "positions_angstrom": {"Ga": [[1.56, 7.17, 5.89], [8.3, 9.79, 1.75], [9.96, 1.59, 8.59], [5.46, 9.82, 3.13], [1.81, 4.3, 4.1], [1.14, 4.91, 9.12], [0.43, 0.6, 0.79], [0.36, 1.78, 3.7], [10.21, 7.45, 7.81], [3.76, 6.57, 8.65], [8.86, 3.99, 3.75], [4.21, 5.57, 5.94]], "Ge": [[8.43, 7.08, 2.93], [8.63, 4.35, 9.14]], "O": [[0.78, 1.55, 9.79], [5.11, 5.61, 7.56], [5.65, 5.53, 1.47], [0.74, 6.77, 9.08], [5.16, 2.52, 1.78], [0.95, 7.19, 1.44], [5.34, 7.61, 9.32], [7.67, 3.91, 5.42], [8.15, 6.37, 1.37], [3.91, 0.28, 3.3], [5.94, 2.84, 7.37], [0.55, 3.81, 7.67], [9.09, 2.15, 3.84], [0.93, 1.98, 1.97], [3.04, 7.4, 7.12], [3.03, 5.89, 2.41], [10.33, 9.45, 10.16], [1.99, 8.17, 4.32], [0.32, 1.29, 7.02], [7.1, 7.46, 6.25], [4.9, 6.87, 4.81], [8.64, 0.27, 8.77], [4.56, 8.5, 2.16], [6.73, 1.85, 10.42], [3.08, 3.36, 3.24], [0.71, 8.8, 6.92], [3.13, 7.02, 10.54], [3.25, 10.5, 6.22], [7.02, 0.15, 2.73], [2.93, 4.92, 8.62], [2.44, 5.53, 5.31], [2.75, 2.35, 7.42], [1.21, 2.81, 5.17], [4.13, 2.28, 9.8], [6.93, 7.78, 3.5], [5.7, 9.38, 4.96], [1.82, 4.76, 0.44], [10.4, 6.47, 6.25], [10.05, 4.35, 10.14], [9.2, 0.75, 1.29], [7.7, 9.13, 0.16], [4.92, 0.12, 0.5], [6.04, 1.74, 5.0], [2.91, 9.8, 9.32], [0.66, 0.03, 4.17], [8.52, 10.2, 5.71], [8.76, 5.86, 4.09], [8.64, 8.29, 8.39], [4.98, 4.05, 5.2], [7.22, 4.64, 10.16], [7.79, 3.88, 2.13], [9.34, 8.57, 2.73], [1.56, 9.81, 1.4], [8.56, 2.78, 8.39], [8.36, 5.66, 8.01], [6.03, 10.38, 7.88], [0.16, 4.28, 3.2]], "Si": [[6.2, 7.82, 4.97], [7.18, 5.07, 1.16], [2.16, 6.21, 1.08], [6.22, 3.22, 5.81], [5.18, 1.74, 0.36], [8.84, 9.42, 9.59], [1.28, 2.63, 6.81]], "Zn": [[2.62, 1.2, 9.06], [2.54, 9.3, 7.49], [8.59, 5.68, 6.06], [4.44, 2.13, 3.68], [4.22, 3.53, 8.21], [2.52, 10.17, 4.55], [4.23, 4.3, 2.04], [3.37, 10.12, 1.44], [0.78, 8.64, 2.8], [7.8, 0.86, 4.5], [6.95, 1.53, 8.51], [4.93, 9.59, 9.32], [7.53, 9.4, 7.06], [6.66, 6.67, 8.16], [3.56, 7.39, 3.47], [0.44, 3.71, 1.29], [5.06, 0.34, 6.26], [5.05, 7.28, 0.71], [10.39, 10.21, 5.92], [7.75, 2.01, 1.52], [1.41, 8.4, 10.28]]}}, "density": {"method": "The volume that VASP's r²SCAN+rVV10 gave after the learned potential's quench.", "known_error": "It was 4% from the measured density (root mean square) in 45 oxide glasses and dense films.", "g_per_cm3": 4.89}, "thermal_conductivity": {"method": "Calculated by the harmonic theory of Allen and Feldman, in r²SCAN+rVV10 without spin, by our plane-wave PAW DFT code. That relaxed the cell's atoms again at its volume, to 0.003 eV/Å, and found its force constants by perturbation theory, at 500 eV and Γ. They were interpolated to 4×4×4 wavevectors, with the long-ranged forces of the Born charges. A mode's diffusivity sums its couplings to the others by the heat flux, and we gave that sum's delta function a Gaussian's standard deviation of 1.1 meV, which is four spacings of the lower half of the modes. The modes have Bose–Einstein statistics, and the structure is frozen at every temperature. Anharmonicity, the long free paths of sound waves, any electrons' heat and a film's interfaces are left out.", "known_error": "It usually reads low, and it failed its check on films. For about 55 bulk oxide glasses at room temperature, it gave a median 0.8 of the measured value, and 0.65 to 1.1 for eight in ten. About a quarter of those were measured as diffusivities, which we multiplied by our own heat capacities. For 19 oxide and nitride films the median was 0.8 too, but that range was 0.5 to 1.6, and it predicted the changes between one laboratory's films no better than assuming none. In–Zn and In–Ga–Zn oxides read 0.45 to 0.75, and no oxide of Hf or Zr could be checked. Other temperatures are nearly unchecked, and the cold values can be much lower still, as Si₃N₄'s was at 100 K.", "at_300_k_w_per_m_k": 0.753, "along_x_y_and_z_at_300_k_w_per_m_k": [0.722, 0.786, 0.751], "by_temperature_w_per_m_k": {"100 K": 0.452, "150 K": 0.581, "200 K": 0.662, "250 K": 0.715, "300 K": 0.753, "400 K": 0.8, "500 K": 0.826, "600 K": 0.842}}, "dielectric_response": {"method": "Perturbation theory in r²SCAN+rVV10 by our DFT code, on a shifted 2×2×2 mesh, with the ions' part from the harmonic modes at Γ. One soft mode can dominate that part in a cell.", "known_error": "These weren't themselves checked against measurements. In 356 oxide cells both constants were a median 2% above those of a method in VASP, whose static constant erred by about 25% against measured oxides. That one was 1.6 to 1.8 times too high for five of nine films with much La or Zr, and only 0.4 to 0.6 of the four highest measured constants, those of Nb₂O₅, SrTa₂O₆, LaLuO₃ and a bismuth borate.", "electronic_dielectric_constant": 3.46, "static_dielectric_constant": 11.2, "mean_born_charges_e": {"Ga": 2.92, "Ge": 3.37, "O": -1.91, "Si": 3.16, "Zn": 2.15}}, "run_times": ["r²SCAN+rVV10 relaxation, perturbation theory with a field and Allen–Feldman sums in our DFT code (99 atoms): 556 s on 16 vCPUs (AMD EPYC)."]}